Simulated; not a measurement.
{"formula": "BaMoO4", "space_group": "I4_1/a", "property": "how the gap and the moments change with volume and pressure", "method": {"name": "a calculation under pressure, starting from the crystal as relaxed in BEEF-vdW", "program": "VASP 6.6.1", "run_in": "BEEF-vdW", "as_run": ["VASP calculated the response to pressure, in BEEF-vdW."], "in_general": "The crystal is held at 2% less and more volume, or 1% if its gap is narrow, with its shape and atoms relaxed, in the ground state's own method and magnetic order. The gap is that method's own, and not a hybrid's. No slope counts where the two sides differ widely, as when another band edge or spin state takes over. Our DFT code or VASP gives each cell's forces, stress, moments and levels. Our DFT code relaxes the atoms, and our own scripts do so for VASP, whose stress they correct for its cutoff. They also choose the cells and take differences."}, "structure": {"origin_choice": 2, "cell": {"a": 5.689, "c": 13.087}, "sites": [["Ba", "4a", 0, 0.25, 0.125], ["Mo", "4b", 0, 0.25, 0.625], ["O", "16f", 0.115, 0.016, 0.7008]], "relaxed_in": "BEEF-vdW", "starting_structure": "a measured one from the Crystallography Open Database"}, "values": {"gap's_slope_with_the_logarithm_of_the_volume_in_eV": -0.13, "gap's_slope_with_pressure_in_meV_per_GPa": 2.6, "least_direct_gap's_slope_with_the_logarithm_of_the_volume_in_eV": -0.13, "growth_of_the_moments_for_1%_more_volume_in_%": null, "bulk_modulus_under_hydrostatic_pressure_in_GPa": 51}, "notes_on_the_results": {"notes": ["VASP calculated the response to pressure, in BEEF-vdW.", "Under pressure: with 2% less and more volume (steps of 0.02 in ln V), and the shape and atoms relaxed, the pressure changes by +1.06 and −0.97 GPa, which is a bulk modulus of 50.7 GPa. Each 1% of volume changes a by 0.29% and c by 0.42%.", "The BEEF-vdW gap changes by +3 meV when squeezed and by −2 meV when stretched, so dE/d ln V is −0.13 eV and dE/dP is 2.6 meV per GPa.", "The gap stays direct, so the least direct gap has the same slope."]}, "run_times": {"this_calculation": ["The learned potential PET-OMat, finite-difference Hessian to precondition DFT's relaxation, 5 runs (12 atoms): 8 to 10 s each on 4 vCPUs (AMD EPYC), summing to 45 s.", "VASP, BEEF-vdW relaxation in a fixed cell, 5 runs (12 atoms, 200 k-points): from 2.4 min (2 steps) to 5.8 min (3 steps) on 16 vCPUs (AMD EPYC), summing to 20 min.", "VASP, BEEF-vdW single point with band energies, 3 runs (12 atoms, 4×4×4 k-mesh): from 85 s to 2.3 min (both of those: bands at 37 k-points) on 16 vCPUs (AMD EPYC), summing to 5.6 min.", "Together these used 6.8 vCPU-hours."]}}